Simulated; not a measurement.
{"formula": "YScN2", "space_group": "R-3m", "property": "infrared spectrum", "method": {"name": "r²SCAN, from the harmonic vibrations at Γ and the Born charges", "program": "dft", "known_error": "In our tests of r²SCAN on 200 measured infrared and Raman lines of 41 crystals, half of the frequencies were within 1.6% and nine in ten within 7%, soft ones worst, but no intensity was compared with a measurement."}, "notes": ["By symmetry, the optical modes are A1g + Eg, seen in Raman spectra alone; and 2A2u + 2Eu, seen in infrared spectra alone.", "Only a few kinds of bond are examined in naming a mode's motion, so it may also stretch others.", "The lines are at their harmonic, transverse frequencies. Stability away from Γ wasn't calculated. Intensities are areas, averaged over directions and for a mole of the formula as it's written. A relative one has the largest as 100, and is null where symmetry forbids the line. Brackets give the direction of the field that is absorbed. Only the main shares of the kinetic energy are given."], "caution": "The crystal's structure or ground state is in some doubt; see the notes after the results.", "structure": {"cell": {"a": 3.326, "c": 16.288}, "sites": [["Y", "3a", 0, 0, 0], ["Sc", "3b", 0, 0, 0.5], ["N", "6c", 0, 0, 0.2452]], "relaxed_in": "r²SCAN", "starting_structure": "a calculated one from the Materials Project"}, "values": {"infrared_active_lines": 4, "strongest_line_cm-1": 236, "its_intensity_km_per_mol": 5928, "total_intensity_km_per_mol": 9204, "highest_polar_longitudinal_frequency_cm-1": 598, "lines": [{"frequency_cm-1": 167, "symmetry": "Eu (⊥ c)", "relative_intensity": 3, "raman_active": false, "kinetic_energy": "Sc 68%, Y 32%"}, {"frequency_cm-1": 232, "symmetry": "A2u (∥ c)", "relative_intensity": 49, "raman_active": false, "kinetic_energy": "N 81%, Y 18%", "motion": "stretches Y–N"}, {"frequency_cm-1": 236, "symmetry": "Eu (⊥ c)", "relative_intensity": 100, "raman_active": false, "kinetic_energy": "N 83%", "motion": "stretches Y–N and Sc–N"}, {"frequency_cm-1": 398, "symmetry": "A2u (∥ c)", "relative_intensity": 3, "raman_active": false, "kinetic_energy": "Sc 71%, Y 27%"}, {"frequency_cm-1": 408, "symmetry": "Eg", "relative_intensity": null, "raman_active": true, "kinetic_energy": "N 100%", "motion": "stretches Y–N and Sc–N"}, {"frequency_cm-1": 605, "symmetry": "A1g", "relative_intensity": null, "raman_active": true, "kinetic_energy": "N 100%", "motion": "stretches Y–N and Sc–N"}]}, "ground_state": {"method": "r²SCAN", "program": "dft", "energy_above_hull_meV_per_atom": 59, "magnetic_order": "none"}, "notes_on_the_results": {"notes": ["The Born charges, as means over directions and each element's atoms, are 4.41 for Y, 4.06 for Sc and −4.23 for N.", "The remaining notes are on the crystal's structure and ground state.", "In r²SCAN, a gap as narrow as this crystal's is often half the real one, or less."]}, "run_times": {"this_property": ["r²SCAN DFPT Γ-point phonons, permittivity and Born charges with their ground state (4 atoms, 500 k-points, 1,372-point k-mesh for the density and further k-points of its own for the field's response): 19 s on 16 vCPUs (AMD EPYC)."]}}